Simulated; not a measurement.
{"formula": "ZrZnSb2", "space_group": "Amm2", "property": "relaxed structure and formation energy", "method": {"name": "r²SCAN", "program": "dft", "known_error": "On compounds other than oxides and halides in our tests, it missed measured formation enthalpies by 0.06 eV per atom and volumes by 1.6% on average. Its competing phases and elements may have used any of our builds. Put on one zero, their energies agreed within 0.13 meV per atom in nine of ten, but about one magnetic run in fifty ended in another state."}, "notes": ["A learned potential took the relaxation's first steps, and DFT finished it. No distortion of lower symmetry was looked for, except any that an order of spins or orbitals brings, so the crystal may be unstable against one.", "The values with spin–orbit coupling rest on a further run, with no atom moved. All the others leave it out.", "The hull is built from a list of measured and predicted phases of these elements, in the same method. Most of those were relaxed by a learned potential and then loosely by DFT, which in a few left the potential's cell as it was.", "In our tests the cohesive energies of 22 transition metals missed by 0.4 eV per atom on average, and a compound carries its elements' errors in proportion.", "The states at the Fermi level are averaged over about 0.1 eV.", "A label such as Sb1 counts that element's sites, in the structure's order.", "The formation energy is relative to ω-Zr (lower in r²SCAN than its usual form), hcp Zn and rhombohedral Sb.", "Our list of phases has no other structure of this formula, so none was compared."], "caution": "Some of these results are doubtful; see the notes after them.", "structure": {"cell": {"a": 4.081, "b": 3.905, "c": 11.291}, "sites": [["Zr", "2a", 0, 0, 0], ["Zn", "2b", 0.5, 0, 0.1856], ["Sb", "2a", 0, 0, 0.7077], ["Sb", "2b", 0.5, 0, 0.4248]], "relaxed_in": "r²SCAN", "before_relaxation": {"source": "a calculated one from the Alexandria database", "space_group": "Pm", "cell": {"a": 3.917, "b": 4.157, "c": 5.828, "beta": 106.78}, "sites": [["Zr", "1a", 0, 0, 0], ["Zn", "1b", 0.1719, 0.5, 0.3619], ["Sb", "1a", 0.6997, 0, 0.4244], ["Sb", "1b", 0.4345, 0.5, 0.8531]]}}, "values": {"formation_energy_eV_per_atom": -0.419, "energy_above_hull_meV_per_atom": 65, "cohesive_energy_eV_per_atom": 3.48, "band_gap_eV": 0.0, "states_at_fermi_level_per_eV_per_atom": 0.53, "unenhanced_sommerfeld_coefficient_mJ_per_K2_per_mol_of_atoms": 1.26, "density_g_per_cm3": 7.39, "volume_Å3_per_atom": 22.49, "magnetic_order": "none", "formation_energy_with_spin_orbit_eV_per_atom": -0.422, "band_gap_with_spin_orbit_eV": 0.0, "states_at_fermi_level_with_spin_orbit_per_eV_per_atom": 0.52, "dimensions_of_bonding": 3, "is_polar": true, "nearest_neighbours_Å": {"Zn–Sb": 2.7, "Zr–Zn": 2.92}, "neighbours": {"Zr": "2 Zn at 2.92 Å and 7 Sb (4 at 2.95, 2 at 3.05 and 1 at 3.30 Å)", "Zn": "5 Sb (1 at 2.70 and 4 at 2.83 Å) and 2 Zr at 2.92 Å", "Sb1": "4 Zn at 2.83 Å and 3 Zr (2 at 3.05 and 1 at 3.30 Å)", "Sb2": "1 Zn at 2.70 Å and 4 Zr at 2.95 Å"}, "shortest_distances_of_other_pairs_Å": {"Sb–Sb": 3.74, "Zr–Zr": 3.9, "Zn–Zn": 3.9}, "lowest_mixture_of_other_formulas": [{"formula": "ZrSb2", "space_group": "Pnnm", "share_of_atoms": 0.692, "formation_energy_eV_per_atom": -0.637, "structure_is_from": "the Materials Project"}, {"formula": "ZrZn12", "space_group": "I4/mmm", "share_of_atoms": 0.25, "formation_energy_eV_per_atom": -0.151, "structure_is_from": "Alexandria"}, {"formula": "ZnSb2", "space_group": "P2_1/c", "share_of_atoms": 0.058, "formation_energy_eV_per_atom": -0.097, "structure_is_by_analogy": true}], "energy_above_that_mixture_meV_per_atom": 65}, "notes_on_the_results": {"notes": ["In a separate calculation of its elastic constants at 0 K, a strain lowered the structure's energy, so it came out mechanically unstable. These values are for it undistorted.", "The crystal's relaxation began in space group Pm with 4 atoms in the primitive cell, and ended within 0.03 Å of the higher symmetry of space group Amm2.", "No lower state came from starting with parallel or opposed spins."]}, "run_times": {"relaxation_and_ground_state": ["The learned potential PET-MAD, first guess at the structure, which DFT may not use (4 atoms): 15 s on 4 vCPUs (AMD EPYC).", "r²SCAN single point, 12 runs: from 8 s (4 atoms, 400 k-points, light settings) to 22 s (8 atoms, 180 k-points, spin-polarised, light settings) on 4 vCPUs (AMD EPYC), summing to 3.1 min.", "r²SCAN relaxation, 2 runs (4 atoms, 420 k-points): 26 s (4 steps) and 33 s (8 steps) on 4 vCPUs (AMD EPYC).", "r²SCAN relaxation (4 atoms, 2,304 k-points, 7 steps): 38 s on 16 vCPUs (AMD EPYC).", "r²SCAN single point with band energies (4 atoms, 480 k-points, bands at 654 k-points): 11 s on 16 vCPUs (AMD EPYC).", "r²SCAN single point with density of states (4 atoms, 1,500 k-points): 13 s on 16 vCPUs (AMD EPYC).", "r²SCAN+SOC single point with density of states (4 atoms, 1,500 k-points): 36 s on 16 vCPUs (AMD EPYC).", "Together these used 43 vCPU-minutes."]}}